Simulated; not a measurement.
{"formula": "Cu2BeSnS4", "space_group": "I-42m", "property": "quasiparticle band gap", "method": {"name": "G₀W₀ from r²SCAN with the DFT code's correction for the incomplete basis, without phonons or spin–orbit coupling, but for the values that name the coupling", "program": "The DFT code, with the basis correction from", "known_error": "In our tests on 40 compounds of Cu, G₀W₀ from r²SCAN with the basis correction and the self-energy's diagonal alone missed 26 measured band gaps by 0.3 eV on average (by 14% in the median) and by 0.8 at worst, and was too wide in 6 and too narrow in 20. It lay from 0.19 eV below to 0.78 eV above the 14 measured optical gaps, which excitons can lower, and differed from them by 7% in the median. Spin–orbit coupling was included in those tests."}, "notes": ["For the gap with spin–orbit coupling, each band edge is moved as the coupling moves it in r²SCAN."], "structure": {"cell": {"a": 5.23, "c": 10.712}, "sites": [["Cu", "4d", 0, 0.5, 0.25], ["Be", "2a", 0, 0, 0], ["Sn", "2b", 0, 0, 0.5], ["S", "8i", 0.2243, 0.2243, 0.1255]], "relaxed_in": "r²SCAN", "starting_structure": "a calculated one, made by putting other elements into a structure from the Materials Project or the Crystallography Open Database and relaxing it with the learned potential PET-OMat"}, "values": {"band_gap_eV": 1.1, "gap_type": "direct", "valence_top_at": "Γ", "conduction_bottom_at": "Γ", "least_direct_gap_eV": 1.1, "numerical_error_eV": 0.25, "quasiparticle_weight_at_valence_top": 0.68, "quasiparticle_weight_at_conduction_bottom": 0.74, "gap_between_the_same_states_in_r²SCAN_eV": 0.34, "gap_between_the_same_states_with_bare_exchange_eV": 8.7, "band_gap_with_spin_orbit_eV": 1.09, "least_direct_gap_with_spin_orbit_eV": 1.09}, "ground_state": {"method": "r²SCAN", "program": "dft", "energy_above_hull_meV_per_atom": 26, "band_gap_eV": 0.34, "band_gap_with_spin_orbit_eV": 0.33, "magnetic_order": "none"}, "notes_on_the_results": {"notes": ["On 288 k-points, with the screening and the empty bands cut off at 100 eV, G₀W₀'s gap is an unconverged 0.72 eV between the final edge states. Extrapolating the mesh, from 75 and 288 points, changes that by +0.04 eV. The DFT code's own correction for the incomplete basis, taken from two further runs on that finer mesh, one without it and one with it and with the program's own choice of bands and screening cutoff, changes it by +0.34 eV. The numerical error is about ±0.25 eV, mostly from the basis. The basis's share of that error isn't measured for this crystal, but is taken as 40% of the correction, and at least 0.25 eV.", "The compact d levels of Cu converge very slowly with the basis in GW, so where they form a band edge, the gap rests on the DFT code's correction for that basis, and may be off by a few tenths of an eV.", "Spin–orbit coupling changes r²SCAN's gap by under 0.02 eV.", "With the coupling, r²SCAN's least direct gap is 0.33 eV. Its bands are taken not to be inverted, since the states on the gap's two sides don't exchange their weights on the elements.", "As is usual, this G₀W₀ takes only the self-energy's diagonal, and linearises the quasiparticle equation. The weights Z are from the runs without the basis correction.", "The DFT code gives the quasiparticle levels and their correction for the basis, and our own scripts extrapolate them in k-points and interpolate them onto a denser mesh of k-points."]}, "run_times": {"this_property": ["G₀W₀@r²SCAN quasiparticle energies with their ground state, 2 runs (8 atoms, 372 bands, 100 eV screening cutoff): 22 s (32 k-points) and 41 s (75 k-points) on 4 vCPUs (AMD EPYC).", "G₀W₀@r²SCAN quasiparticle energies with their ground state (8 atoms, 288 k-points, 372 bands, 100 eV screening cutoff): 47 s on 60 vCPUs (Intel Xeon).", "r²SCAN single point with band energies, 3 runs (8 atoms): from 8 s (147 k-points, bands at 31 k-points) to 10 s (5×5×5 k-mesh, bands at 8 k-points) on 4 vCPUs (AMD EPYC), summing to 28 s.", "G₀W₀@r²SCAN quasiparticle energies without the basis correction, with their ground state (8 atoms, 288 k-points, 372 bands, 100 eV screening cutoff): 7.5 min on 4 vCPUs (Intel Xeon).", "G₀W₀@r²SCAN quasiparticle energies with the basis correction, with their ground state (8 atoms, 288 k-points, 234 bands, 100 eV screening cutoff): 4.3 min on 4 vCPUs (Intel Xeon).", "r²SCAN+SOC single point with band energies (8 atoms, 5×5×5 k-mesh, with a search for the band edges over many further k-points): 8 s on 16 vCPUs (AMD EPYC).", "r²SCAN+SOC single point with band energies (8 atoms, 5×5×5 k-mesh, bands at 8 k-points): 21 s on 4 vCPUs (AMD EPYC).", "Together these used 1.7 vCPU-hours."]}}